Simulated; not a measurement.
{"formula": "La4NS3Cl3", "space_group": "P6_3mc", "property": "lattice thermal conductivity", "of": {"temperature_K": 600}, "method": {"name": "the phonons' Boltzmann equation with three-phonon, four-phonon and isotope scattering, and wave-like tunnelling between branches, on forces from r²SCAN", "program": "The DFT code, phono3py 4.13 and FourPhonon 1.3, with our own scripts for the force constants", "known_error": "In our tests near 300 K, some in PBEsol, crystals that were too anharmonic for this method or had imaginary modes came out at 0.3 to 4 times the measured value."}, "notes": ["The crystal is taken as perfectly ordered, and any mixing of its elements on one kind of site, as in a solid solution, would usually lower the conductivity, and greatly if their masses differ widely.", "An element's sites are numbered in the order in which the structure lists them.", "Wavevectors q are in the reciprocal axes of the conventional cell.", "The remaining notes are on the crystal's structure and ground state.", "The gap in r²SCAN is typically 20 to 30% too narrow, by our tests."], "caution": "Some of these results are doubtful; see the notes after them.", "values": {"conductivity_W_per_m_K": null}, "structure": {"cell": {"a": 9.456, "c": 7.032}, "sites": [["La", "2b", "1/3", "2/3", 0], ["La", "6c", 0.2011, 0.7989, 0.4583], ["N", "2b", "1/3", "2/3", 0.3443], ["S", "6c", 0.4685, 0.5315, 0.7392], ["Cl", "6c", 0.1312, 0.8688, 0.0673]], "relaxed_in": "r²SCAN", "starting_structure": "a calculated one from the Materials Project"}, "ground_state": {"method": "r²SCAN", "program": "dft", "energy_above_hull_meV_per_atom": 0, "magnetic_order": "none"}, "notes_on_the_results": {"notes": ["The conductivity isn't settled, since at 600 K the calculated widths of its phonons are on average 10.0% of their frequencies, and we trust this perturbation theory only up to 8%. Without four-phonon scattering, whose calculated rates are unsure once they are so high, the mean width would be 6.3%. The fitted force constants give no imaginary phonon.", "The solution itself came to 0.62 W/(m K), as a mean over directions. That and the figures below may be far off, and count as no values. In our tests, crystals that were too anharmonic mostly came out at 0.4 to 0.9 times their measured conductivities, but CuI at 4 times. The force constants were fitted to the forces in 64 randomly displaced supercells, with Born charges found by perturbation theory with r²SCAN.", "By direction, the solution came to 0.55 W/(m K) in the plane of a and b, and 0.75 along c.", "The heat capacity is 1.64 MJ/(m³ K). In displacements as large as classical thermal motion's, the cubic forces are 22% of the harmonic ones. The strongest bonds set that figure, which says little of a loosely held atom. Over all the modes, most of which carry little heat, the phonons' widths are on average 10.0% of their frequencies, and would be 6.3% without four-phonon scattering. Four-phonon collisions make 18% of the scattering of those that carry the heat.", "Half of the heat is carried by phonons below 31 cm⁻¹, and nine tenths below 244, in a spectrum that reaches 504 and whose widest gap runs from 284 to 405. Half is carried by free paths of over 11 nm, in modes that hold 0.27% of the heat capacity. Half is carried by phonons that are faster than 1.9 km/s, and half by those that live longer than 5.0 ps. These medians follow whichever modes still carry the heat, so more scattering can raise them.", "By frequency, in steps of 50 cm⁻¹ from zero, the shares of the heat are 66, 9, 7, 4, 4, 1, 0, 0, 3 and 5%. By branch, counted from the lowest at each wavevector, the first 6 carry 17, 21, 26, 1, 2 and 1%, and the other 60 together 31%.", "These are the 8 modes with the largest shares of the heat on this mesh of 441 wavevectors, each with its number of equivalent wavevectors, its frequency, speed and lifetime, and their joint share: branch 3 at q = (0, 0, 1/9), ×2, 26 cm⁻¹, 4.8 km/s, 23 ps, 9.9%; branch 3 at q = (1/7, 0, 1/9), ×12, 32 cm⁻¹, 3.8 km/s, 6.6 ps, 9.6%; branch 2 at q = (1/7, 0, 1/9), ×12, 20 cm⁻¹, 2.5 km/s, 10 ps, 6.0%; branch 3 at q = (1/7, 0, 0), ×6, 25 cm⁻¹, 4.1 km/s, 6.2 ps, 6.0%; branch 1 at q = (1/7, 0, 0), ×6, 12 cm⁻¹, 1.9 km/s, 25 ps, 5.4%; branch 1 at q = (1/7, 0, 1/9), ×12, 16 cm⁻¹, 1.9 km/s, 9.2 ps, 3.1%; branch 2 at q = (1/7, 0, 0), ×6, 12 cm⁻¹, 1.9 km/s, 14 ps, 3.0%; branch 2 at q = (1/7, 1/7, 1/9), ×12, 26 cm⁻¹, 2.3 km/s, 5.2 ps, 2.2%. The modes nearest Γ also stand for the longer waves that the mesh misses, so their shares, and those of the lowest frequencies, depend on the mesh. The four-phonon rates are sampled at random, so the lifetime and share of a mode that is scattered mostly that way can be far off.", "It would be 17% higher without four-phonon scattering, the same with one isotope of each element, and the same by relaxation times, which treat every collision as resisting the flow. Tunnelling between modes gives 47% of it, or 0.29 W/(m K), which is left out of the shares of the heat above. Our own correction for the longest sound waves, which phono3py's mesh samples poorly, gives 9% of the conductivity. In grains of 100 nm, whose walls scatter every phonon, it is 0.56 W/(m K), or 90% as much. That includes 0.29 W/(m K) of tunnelling, which was calculated again with the walls' scattering added to the modes' widths. Of the heat in those grains, tunnelling aside, half is carried below 32 cm⁻¹ and nine tenths below 408, and the lowest three branches carry 57%. With tunnelling, the conductivity within such a grain is 0.51 W/(m K) along a, 0.51 along b and 0.64 along c. Tunnelling isn't calculated again for the mean values without four-phonon scattering and with one isotope of each element, but is held at 0.29 W/(m K).", "By the fitted force constants, the lowest optical mode at Γ is 45 cm⁻¹, moving the atoms mostly perpendicular to c, with 84% of its kinetic energy on La (77% on La1) and 15% on S; and the lowest mode of the waves that double the cell, at M, is 31 cm⁻¹, moving the atoms mostly perpendicular to c, with 75% of its kinetic energy on La (52% on La1 and 23% on La2) and 16% on S. Under 40 cm⁻¹ the fit can be off by tens of cm⁻¹, and can hide a weak instability. A mode can be low because its atoms are heavy, so these shares needn't show which atom is held most loosely.", "At 600 K its phonons are strongly damped. Heat then also shifts their frequencies, which is left out, and can change the value by a third or more.", "A separate calculation of its harmonic spectrum, by frozen waves, found no imaginary mode at its own wavevectors."]}, "run_times": {"this_property": ["Drawing of randomly displaced supercells: 2 s on 4 vCPUs (AMD EPYC).", "r²SCAN single point, 50 runs: from 13 s (110 atoms, 1 k-point) to 41 s (110 atoms, 4 k-points) on 16 vCPUs (AMD EPYC), summing to 17 min.", "r²SCAN single point, 18 runs: from 32 s (66 atoms, 2 k-points) to 36 s (88 atoms, 1 k-point) on 4 vCPUs (AMD EPYC), summing to 10 min.", "r²SCAN DFPT permittivity and Born charges with their ground state (22 atoms, 36 k-points, further k-points of its own for the field's response): 24 s on 16 vCPUs (AMD EPYC).", "phono3py and FourPhonon, phonon Boltzmann transport with three-phonon scattering and randomly sampled four-phonon processes, after a fit of force constants to given forces (22 atoms, 441 three-phonon q-points): 4.5 min on 16 vCPUs (AMD EPYC).", "Together these used 6.5 vCPU-hours."]}}